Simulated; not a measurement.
{"formula": "As", "space_group": "R-3m", "property": "orbital make-up of the electronic states", "method": {"name": "r²SCAN+rVV10, with Löwdin's projections of the states", "program": "our DFT code", "known_error": "In our tests on 61 crystals, our DFT code and VASP agreed within 0.05 eV on a centre and 1 point on a share nine times in ten, but another choice of orbitals often changes a share by 10 to 60% of itself, and typically moves a centre by 0.1 eV, or by 0.3 for an early metal's d and 0.7 for a metal's p."}, "notes": ["Our DFT code projects the states on free atoms' orbitals, made orthogonal by Löwdin's method, and our own script averages over energy, so counts and shares are approximate.", "A shell's centre is the mean energy of the middle 80% of its filled states, over all its element's atoms, and its marks are the means around their 10% and 90% points. Its count includes its share of the bonds, so a formally empty shell has one too.", "Energies are from the Fermi level, and states are counted down to −17 eV. A shell may have gaps between its marks, so its centre is a mean and needn't be a level. Weight in a distant band can pull a mark far out, and the centre too.", "Densities of states are of both spins, and are converged to about 5%, except beside narrow peaks and in dips. Those at the Fermi level are averaged over about 0.1 eV, so beside a steep edge they take in its tail.", "The rest of the states lies in shells that aren't named, such as most elements' outer s, or in no orbital, as between the atoms."], "structure": {"cell": {"a": 3.76, "c": 10.75}, "sites": [["As", "6c", 0, 0, 0.2259]], "relaxed_in": "r²SCAN+rVV10", "starting_structure": "a measured one from the Crystallography Open Database"}, "values": {"filled_shells": {"As 4s": {"electrons_per_atom": 1.8, "centre_eV": -11.32, "lower_mark_eV": -14.6, "upper_mark_eV": -4.7}, "As 4p": {"electrons_per_atom": 3.2, "centre_eV": -4.34, "lower_mark_eV": -10.1, "upper_mark_eV": -1.8}}, "states_at_the_fermi_level_per_eV_per_atom": 0.09, "mean_states_per_eV_per_atom_in_ranges_from_the_fermi_level": {"−1.5 to 0 eV": 0.19, "−0.3 to 0 eV": 0.097, "0 to 0.3 eV": 0.078, "0 to 1.5 eV": 0.44}, "shares_at_the_fermi_level_percent": {"As 4p": 74, "As 4s": 22, "the rest": 4}, "states_at_the_fermi_level_per_eV_per_atom_of_its_element": {"As 4s": 0.02, "As 4p": 0.067}}, "ground_state": {"method": "r²SCAN+rVV10", "program": "our DFT code", "energy_above_hull_meV_per_atom": 0, "magnetic_order": "none"}, "notes_on_the_results": {"notes": ["Within 1.5 eV of the Fermi level the density of states, per eV and atom and averaged over about 0.1 eV, is highest (0.75) at +1.20 eV. Within 1.5 eV of the Fermi level it is lowest (0.073) at +0.15 eV."]}, "run_times": {"this_property": ["Our DFT code, r²SCAN+rVV10 single point with density of states (2 atoms, 11×11×11 k-mesh, 21×21×21 k-mesh for the density of states): 10 s on 4 vCPUs (AMD EPYC)."]}}